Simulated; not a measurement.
{"formula": "Sr3Ti2TaO9", "space_group": "P-3m1", "property": "band gap", "method": {"name": "HSE06, without phonons or spin–orbit coupling", "program": "dft", "known_error": "In our tests HSE06 left no gap in two magnets that are measured to have one of about 1 eV or more."}, "notes": ["The calculation keeps the crystal's symmetry, so it could miss a gap that needs orbitals or charges to order, or atoms to pair.", "The remaining notes are on the crystal's structure and ground state.", "r²SCAN+U can choose the wrong magnetic order, or give one to a crystal that really has none."], "caution": "The crystal's structure or ground state is in some doubt; see the notes after the results.", "values": {"band_gap_eV": 0.0, "sizes_of_the_largest_moments_within_atomic_spheres_μB": {"Ti": 0.26}}, "structure": {"cell": {"a": 5.597, "c": 6.863}, "sites": [["Sr", "1a", 0, 0, 0], ["Sr", "2d", "1/3", "2/3", 0.3278], ["Ti", "2d", "1/3", "2/3", 0.8419], ["Ta", "1b", 0, 0, 0.5], ["O", "3e", 0.5, 0, 0], ["O", "6i", 0.1667, 0.8333, 0.6669]], "relaxed_in": "r²SCAN+U (U = 1.4 eV on Ti)", "starting_structure": "a guess, made by putting other elements into another crystal's structure, and relaxing or resizing it with learned potentials"}, "ground_state": {"method": "r²SCAN+U", "program": "dft", "energy_above_hull_meV_per_atom": 0, "band_gap_eV": 0.0, "band_gap_with_spin_orbit_eV": 0.0, "magnetic_order": "antiferromagnetic"}, "notes_on_the_results": {"notes": ["The remaining notes are on the crystal's structure and ground state.", "The Ti ions lie on a symmetry axis and, by a rough count from the net moment, may have their d level partly filled, and no run started from a Jahn–Teller distortion that alternates from ion to ion. So r²SCAN+U could have missed a gap that needs such a distortion, or an order of the orbitals or charges.", "The ground state's Fermi level lies about 0.4 eV above a gap of about 2.9 eV, with 2 electrons between them for every 30 atoms.", "The crystal comes out as a metal with its U, which suits insulators: a U favours moments, and an order of charges or orbitals that would open a gap can be missed."]}, "run_times": {"this_property": ["HSE06 single point with band energies, 2 runs (30 atoms, 50 k-points, bands at 4 k-points, spin-polarised): 1.8 to 3.0 min each on 32 vCPUs (AMD EPYC).", "PBEsol+U single point, 2 runs (30 atoms, 9 k-points, spin-polarised): 14 to 20 s each on 4 vCPUs (AMD EPYC).", "PBEsol+U search for the lowest filling of the orbitals (30 atoms, 9 k-points, spin-polarised, light settings): 7.6 min on 4 vCPUs (AMD EPYC).", "Together these used 3.1 vCPU-hours."]}}